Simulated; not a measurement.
{"formula": "Sr3Y2UP6", "space_group": "C2/m", "property": "Bader charges", "method": {"name": "r²SCAN+rVV10, with Bader's analysis of the density", "program": "our DFT code", "known_error": "In our tests on over 100 crystals, our DFT code's and VASP's mean charges of an element differed by 0.01 e in the median, and by about 0.3 e at most, in perchlorates, where our DFT code's match a calculation with all the electrons."}, "notes": ["A Bader charge is not an oxidation state: in a salt it's usually smaller, and in an alloy it also counts how the atoms share the space.", "Our own script averages the atoms' charges, and gives any maximum of the density on a bond between two like atoms of a non-metal or metalloid to those atoms.", "The values leave out spin–orbit coupling.", "The remaining notes are on the crystal's structure and ground state.", "With spin–orbit coupling a gap in r²SCAN+rVV10 is usually too narrow, so it needn't be nearer the real one than the gap without."], "caution": "The crystal's structure or ground state is in some doubt; see the notes after the results.", "values": {"mean_charges_e": {"Sr": 1.42, "Y": 1.87, "U": 1.85, "P": -1.64}, "mean_basin_volumes_Å3": {"Sr": 19.1, "Y": 15.4, "U": 19.3, "P": 32.6}}, "structure": {"cell": {"a": 7.105, "b": 12.302, "c": 7.322, "beta": 108.87}, "sites": [["Sr", "2a", 0, 0, 0], ["Sr", "4g", 0, 0.3297, 0], ["Y", "4h", 0, 0.1661, 0.5], ["U", "2d", 0, 0.5, 0.5], ["P", "4i", 0.257, 0, 0.7158], ["P", "8j", 0.2301, 0.3417, 0.7162]], "relaxed_in": "r²SCAN+rVV10", "starting_structure": "a calculated one from the Alexandria database"}, "ground_state": {"method": "r²SCAN+rVV10", "program": "our DFT code", "energy_above_hull_meV_per_atom": 26, "magnetic_order": "none"}, "notes_on_the_results": {"notes": ["The remaining notes are on the crystal's structure and ground state.", "At its size, the gap in r²SCAN+rVV10 is typically 20 to 40% too narrow, by our tests, and can be under half the real one."]}, "run_times": {"this_property": ["Our DFT code, r²SCAN+rVV10 single point with Bader charges (12 atoms, 135 k-points): 19 s on 16 vCPUs (Intel Xeon)."]}}